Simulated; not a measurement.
{"formula": "MnAl2WO8", "space_group": "Cmmm", "property": "refractive index and optical absorption", "method": {"name": "r²SCAN+U by independent particles, moved to HSE06's gap, without excitons, local fields, phonons or spin–orbit coupling", "program": "dft", "known_error": "We have no test on magnets, and in our tests on 54 other crystals with direct gaps over 1.2 eV, it missed the refractive index measured below the gap by 3% on average."}, "notes": ["In a magnet one shift for all transitions is crude, and those within an ion's own shell, which colour many such crystals, are missing. If p, d or f levels of W form a band edge, spin–orbit coupling mixes them, which can brighten a weak or forbidden transition, though not one that parity forbids, and can shrink the spread between polarisations.", "The onsets share the error of HSE06's gap. In our tests on 44 magnetic insulators of 3d metals, HSE06 missed the measured gap, mostly an edge of absorption, by 0.7 eV on average, and was usually too wide.", "The remaining notes are on the crystal's structure and ground state.", "In our tests on oxides, the gap in r²SCAN with a U missed measured ones by 0.5 eV on average, and was about as often too wide as too narrow.", "r²SCAN+U can choose the wrong magnetic order, or give one to a crystal that really has none."], "values": {"refractive_index_at_long_wavelengths": 2.29, "electronic_permittivity": 5.26, "refractive_index_at_589_nm": 2.41, "refractive_index_at_589_nm_by_polarisation": {"along a": 2.51, "along b": 2.23, "along c": 2.49}, "birefringence_at_long_wavelengths": 0.225, "birefringence_at_589_nm": 0.278, "abbe_number": null, "onset_of_direct_absorption_at_1_per_μm_eV": 2.98, "onset_above_band_gap_eV": 0.66, "onset_of_direct_absorption_at_10_per_μm_eV": 3.75, "direct_absorption_at_589_nm_per_μm": 0, "efficiency_of_an_ideal_solar_cell_0.5_μm_thick_by_direct_absorption_percent": 4.6}, "structure": {"cell": {"a": 6.216, "b": 6.459, "c": 5.751}, "sites": [["Mn", "2a", 0, 0, 0], ["Al", "4l", 0, 0.5, 0.2413], ["W", "2d", 0, 0, 0.5], ["O", "4g", 0.3021, 0, 0], ["O", "4h", 0.3081, 0, 0.5], ["O", "8n", 0, 0.1958, 0.2522]], "relaxed_in": "r²SCAN+U (U = 1.7 eV on Mn and 3 eV on W)", "starting_structure": "a calculated one from the Alexandria database"}, "ground_state": {"method": "r²SCAN+U", "program": "dft", "energy_above_hull_meV_per_atom": 35, "magnetic_order": "antiferromagnetic"}, "notes_on_the_results": {"notes": ["Every transition is moved up by 0.89 eV, which makes the least direct gap 2.32 eV, as in HSE06. That is also its band gap.", "The transition across r²SCAN+U's least direct gap is forbidden or nearly so: its Kane energy 2|p|²/m is under 0.01 eV. The first transition at that point whose mean Kane energy is 1 eV or more lies 2.98 eV higher.", "Direct absorption that is under 1 per μm, but can still matter in a thick piece, begins at the least direct gap of 2.32 eV.", "Some polarisation reaches 1 per μm at 2.93 eV, and at 3.07 eV all of them do, a spread of 0.14 eV. By axis, it is first reached at 2.93 eV along a, 3.06 eV along b and 3.02 eV along c.", "Up to 9 eV, the mean ε₂, smoothed, has a peak of 8.1 at 5.4 eV.", "The mean index rises by 0.1110 from 656 to 486 nm, for an Abbe number of 12.7, which doesn't count, since the crystal absorbs at or near those wavelengths.", "Sunlight (AM1.5G) offers 8.6 mA/cm² above the band gap of 2.32 eV, of which a film 500 nm thick on a mirror, with no reflection at its front, absorbs 2.5. With only the radiative loss of a perfect absorber with that gap, a film's efficiency would be 4.6%."]}, "run_times": {"this_property": ["HSE06 single point with band energies (24 atoms, 36 k-points, bands at 6 k-points, spin-polarised): 80 s on 16 vCPUs (AMD EPYC).", "r²SCAN+U single point with independent-particle optics, 2 runs (24 atoms, 210 k-points, spin-polarised): 42 s (1 k-point for the optics, 50 empty bands) and 20 min (78 empty bands) on 16 vCPUs (AMD EPYC).", "Together these used 6.0 vCPU-hours."]}}